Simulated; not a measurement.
{"material": "amorphous SiO₂/largely crystalline HfO₂ with an oxide layer of 75% Y and 25% Eu", "family": "dipole layers between amorphous silica and largely crystalline hafnia", "design": {"dopant": "Y", "codopant": "Eu", "share": 25}, "added_cations_1e14_per_cm2": {"Eu": 1.81, "Y": 5.44}, "method": "Learned potentials made this structure. NEP89 quenched the two films, and PET-MAD relaxed them, and then, with every mass set to 25 u, melted the middle of the stack at 5000 K, held it at 3200 K for 4.5 ps, cooled it to 1400 K in 9 ps and then to 100 K, and relaxed it. r²SCAN in VASP at 420 eV (PAW, Γ point, dipole correction) then relaxed it for up to 12 steps, towards 0.12 eV/Å. Atoms tagged 0 stayed where the potentials put them, and those tagged 2 moved as one body. A threshold shift is the vacuum step of a blank, which is the same stack with a layer of HfO₂, less this stack's. The learned potential is poor for open 4f shells, so it melted Y in place of Eu, and only the DFT relaxation tells the two apart. There Eu is trivalent, with its 4f electrons held in the core, so their levels are left out of the gap. Our DFT code has no PAW file of Eu, Gd or Yb with 4f in the core, so VASP calculated these cells. The undoped ones are our DFT code's.", "check_against_measurements": "This method missed its check: for six elements, differences between mean shifts were 0.32 V off, where 0.25 was allowed and predicting no change gives 0.44. That supports a large change's direction, and not its size. The other quantities are unchecked. No measured shift was compared for Eu. Measured with Y alone, in other stacks: −0.14 V for 0.1 nm of its oxide, and −0.22 V for 0.7 nm (Zheng et al., IEEE Transactions on Electron Devices, 2022).", "limits": "There is no silicon channel, gate metal or fixed charge, and the layer was put at the interface by hand. The potentials have no explicit long-range electrostatics. PET-MAD's energies favour large dipoles more than r²SCAN's do, so it probably exaggerates differences between layers. The slab's free faces can set its gap. The melt's height is fixed by an assumed volume for each oxide, which the added thickness mostly repeats.", "note": "This is one small glass. Its step scatters from glass to glass by 0.6 to 1.2 V, depending on the layer, so only the mean of many is a prediction. A state's shares are of its weight inside VASP's PAW spheres, and another division would give other shares.", "zero_of_the_shifts": "The blank only adds HfO₂ to HfO₂, which should shift nothing, yet its vacuum step lies 0.26 ± 0.05 V from that of the stack with no layer, for an unknown cause. So the zero of these shifts is unsure by about that much, and those from the blank were mostly more negative than the measured ones.", "threshold_shift_of_all_cells_V": {"mean": -0.601, "standard_error": 0.073, "cells": 128, "mean_from_the_stack_with_no_layer": -0.336}, "r2SCAN": {"vacuum_step_hafnia_less_silica_eV": -1.596, "slab_gap_eV": 4.326, "highest_filled_state_shares": {"O": 0.91, "Si": 0.0, "Hf": 0.08, "Y": 0.01, "Eu": 0.01}, "lowest_empty_state_shares": {"O": 0.14, "Si": 0.0, "Hf": 0.86, "Y": 0.0, "Eu": 0.0}, "threshold_shift_V": 0.848, "largest_force_left_eV_per_angstrom": 0.265, "dopants": {"Eu": {"effective_coordination_number": 5.15, "oxygen_bond_angstrom": 2.263, "share_of_its_oxygens_on_Si": 0.45, "share_of_its_oxygens_on_Hf": 0.45}, "Y": {"effective_coordination_number": 5.07, "oxygen_bond_angstrom": 2.248, "share_of_its_oxygens_on_Si": 0.42, "share_of_its_oxygens_on_Hf": 0.46}}, "Si_O_Si_bridges": 44, "oxygens_on_one_Si": 9, "O_O_bonds": 0}, "structure_from_the_learned_potentials": {"cell_angstrom": [10.5, 10.5, 29.0], "elements": "O Si Si O Si Si O O O O O O O O Si Si O Si O O Si O Si O O O O O O O O O Si Si Si Si O Si O O O O O O O O O Si Si Si O O Si O Si Si Si O O Si O Si O O O O O O O O Si O O O O Hf O Hf Hf O O Hf O O Hf O O O O O O O O O Hf O O O O Hf Hf O Hf Hf Hf O O Hf O Hf O O Hf Hf Hf O Hf O Hf Hf O Hf O O O O O O O O O O O O Hf O O Hf O O Hf Hf O O Y O Y Y O Y O O O Eu Eu O O Y O O O O Y O", "tags": "00111101010010011110101010000111100000111001111110000100010111100000100121211221211121122222111212121221122221222221121211111112212111122221121211111111111111111111", "positions_angstrom": [[3.792, 8.636, 7.599], [7.759, 6.128, 5.866], [9.444, 1.027, 9.247], [5.699, 8.925, 12.228], [0.04, 8.692, 8.867], [1.405, 8.025, 11.597], [2.529, 9.743, 5.669], [4.169, 5.146, 9.802], [0.84, 8.974, 7.473], [9.66, 7.33, 8.94], [9.82, 1.981, 8.001], [0.315, 0.647, 5.981], [1.011, 8.653, 10.146], [5.934, 2.507, 5.575], [5.158, 8.145, 8.34], [3.889, 0.327, 14.539], [8.5, 3.506, 11.686], [3.142, 1.428, 8.949], [5.737, 0.653, 10.592], [5.305, 6.587, 7.957], [0.884, 9.756, 14.105], [7.894, 6.068, 7.477], [4.941, 5.093, 11.205], [7.062, 10.428, 5.529], [6.49, 3.146, 9.707], [6.581, 5.103, 5.417], [7.075, 1.338, 7.727], [5.059, 8.904, 5.292], [7.426, 7.683, 5.456], [4.971, 8.313, 9.906], [3.0, 8.432, 11.759], [4.81, 0.624, 13.188], [7.588, 4.05, 10.481], [0.003, 4.905, 6.004], [1.467, 10.311, 6.754], [2.9, 5.617, 5.798], [6.392, 8.9, 7.597], [5.436, 4.038, 5.883], [4.571, 3.872, 12.105], [4.775, 6.573, 11.94], [7.406, 0.416, 12.722], [0.161, 3.307, 5.851], [8.515, 2.015, 5.678], [6.622, 5.259, 11.113], [0.644, 8.864, 12.774], [8.045, 1.29, 9.982], [2.303, 2.825, 9.462], [5.957, 0.116, 12.134], [6.347, 1.52, 9.243], [7.073, 1.446, 6.109], [10.377, 5.223, 7.603], [4.625, 1.343, 8.307], [3.629, 8.592, 5.963], [8.738, 4.909, 9.676], [6.535, 8.962, 5.958], [9.963, 1.967, 6.381], [4.356, 5.309, 8.222], [1.334, 2.727, 12.106], [9.2, 5.596, 5.283], [1.619, 1.976, 10.711], [2.701, 0.744, 10.442], [4.515, 8.106, 11.432], [9.525, 9.948, 8.951], [1.372, 5.433, 5.33], [4.016, 4.548, 5.211], [2.956, 5.472, 7.424], [5.168, 4.098, 7.498], [2.117, 0.875, 7.828], [8.144, 6.726, 16.648], [3.246, 7.139, 5.391], [9.157, 5.873, 8.456], [4.371, 9.736, 15.591], [4.282, 7.656, 23.789], [10.005, 3.368, 13.999], [0.785, 10.47, 23.744], [6.241, 0.15, 19.59], [5.796, 1.855, 18.489], [0.784, 3.85, 22.254], [4.285, 9.102, 22.267], [0.528, 6.163, 16.256], [6.037, 5.265, 21.772], [2.393, 5.732, 19.755], [5.822, 7.056, 17.994], [6.422, 9.575, 17.903], [4.284, 3.849, 22.256], [7.633, 3.656, 16.488], [7.832, 6.626, 19.605], [6.036, 0.015, 21.782], [0.784, 5.215, 23.729], [7.782, 10.469, 23.743], [7.786, 5.216, 23.729], [2.535, 5.264, 21.773], [8.025, 4.015, 20.15], [9.606, 4.273, 18.128], [2.327, 0.077, 19.63], [7.782, 2.412, 23.785], [7.897, 1.299, 19.807], [7.782, 7.656, 23.787], [2.348, 0.013, 14.005], [6.033, 6.512, 23.359], [5.789, 5.882, 19.754], [4.282, 2.41, 23.787], [0.784, 9.103, 22.269], [0.756, 2.864, 18.447], [7.843, 2.903, 18.431], [2.535, 2.735, 21.971], [9.534, 7.989, 21.977], [7.784, 9.103, 22.268], [9.533, 0.015, 21.787], [4.292, 3.209, 18.307], [6.033, 7.988, 21.976], [2.534, 0.016, 21.784], [9.533, 6.51, 23.359], [9.532, 1.268, 23.368], [2.534, 6.511, 23.359], [4.299, 4.248, 16.508], [9.53, 5.47, 19.713], [0.784, 2.412, 23.783], [9.584, 0.084, 19.549], [6.034, 1.264, 23.366], [6.096, 4.415, 18.474], [0.873, 7.991, 17.221], [2.412, 4.436, 18.239], [3.638, 1.855, 15.069], [0.754, 4.165, 20.158], [9.622, 8.997, 18.046], [2.192, 9.405, 17.995], [9.533, 2.736, 21.973], [4.288, 10.468, 23.741], [2.817, 7.005, 17.012], [4.285, 5.215, 23.729], [0.71, 1.349, 19.84], [0.687, 6.67, 19.143], [0.75, 9.385, 20.22], [7.766, 8.054, 18.119], [9.535, 5.264, 21.771], [6.032, 2.736, 21.972], [7.783, 3.851, 22.254], [2.535, 7.99, 21.977], [4.209, 4.199, 20.116], [2.265, 5.128, 16.283], [2.534, 1.266, 23.366], [7.813, 9.286, 20.088], [0.784, 7.656, 23.788], [10.344, 4.813, 12.374], [0.761, 8.929, 15.475], [9.422, 4.727, 15.722], [1.392, 2.332, 14.459], [8.91, 5.899, 13.599], [4.269, 8.683, 17.518], [2.788, 1.834, 18.524], [5.937, 5.46, 14.382], [0.045, 1.39, 10.454], [9.16, 1.555, 12.46], [6.321, 5.44, 16.528], [4.025, 6.837, 19.831], [2.486, 4.446, 14.411], [7.031, 6.6, 13.076], [4.299, 9.854, 19.839], [9.564, 1.696, 18.035], [1.061, 6.476, 11.717], [1.002, 3.354, 16.414], [4.504, 3.699, 14.224], [10.427, 0.569, 14.0]]}, "structure_after_r2SCAN": {"cell_angstrom": [10.5, 10.5, 29.0], "elements": "O Si Si O Si Si O O O O O O O O Si Si O Si O O Si O Si O O O O O O O O O Si Si Si Si O Si O O O O O O O O O Si Si Si O O Si O Si Si Si O O Si O Si O O O O O O O O Si O O O O Hf O Hf Hf O O Hf O O Hf O O O O O O O O O Hf O O O O Hf Hf O Hf Hf Hf O O Hf O Hf O O Hf Hf Hf O Hf O Hf Hf O Hf O O O O O O O O O O O O Hf O O Hf O O Hf Hf O O Y O Y Y O Y O O O Eu Eu O O Y O O O O Y O", "tags": "00111101010010011110101010000111100000111001111110000100010111100000100121211221211121122222111212121221122221222221121211111112212111122221121211111111111111111111", "positions_angstrom": [[3.792, 8.636, 7.599], [7.759, 6.128, 5.866], [9.453, 1.048, 9.252], [5.7, 8.971, 12.193], [0.027, 8.716, 8.858], [1.394, 8.223, 11.596], [2.529, 9.743, 5.669], [4.108, 5.162, 9.788], [0.84, 8.974, 7.473], [9.663, 7.334, 8.958], [9.82, 1.981, 8.001], [0.315, 0.647, 5.981], [1.027, 8.75, 10.106], [5.934, 2.507, 5.575], [5.158, 8.145, 8.34], [3.928, 0.573, 14.418], [8.353, 3.616, 11.74], [3.141, 1.469, 8.922], [5.778, 0.645, 10.53], [5.305, 6.587, 7.957], [0.936, 10.07, 14.007], [7.894, 6.068, 7.477], [4.924, 5.172, 11.161], [7.062, 10.428, 5.529], [6.464, 3.179, 9.663], [6.581, 5.103, 5.417], [7.075, 1.338, 7.727], [5.059, 8.904, 5.292], [7.426, 7.683, 5.456], [4.973, 8.358, 9.895], [2.994, 8.582, 11.769], [4.873, 0.749, 13.082], [7.527, 4.104, 10.456], [0.003, 4.905, 6.004], [1.467, 10.311, 6.754], [2.9, 5.617, 5.798], [6.392, 8.9, 7.597], [5.436, 4.038, 5.883], [4.669, 3.928, 12.07], [4.707, 6.644, 11.872], [7.452, 0.378, 12.669], [0.161, 3.307, 5.851], [8.515, 2.015, 5.678], [6.586, 5.394, 10.954], [0.63, 9.185, 12.675], [8.075, 1.375, 9.996], [2.308, 2.892, 9.344], [5.994, 0.153, 12.079], [6.32, 1.549, 9.208], [7.073, 1.446, 6.109], [10.377, 5.223, 7.603], [4.625, 1.343, 8.307], [3.629, 8.592, 5.963], [8.767, 4.909, 9.694], [6.535, 8.962, 5.958], [9.963, 1.967, 6.381], [4.356, 5.309, 8.222], [1.332, 2.947, 11.978], [9.2, 5.596, 5.283], [1.636, 2.108, 10.642], [2.73, 0.872, 10.452], [4.478, 8.185, 11.409], [9.499, 9.963, 8.961], [1.372, 5.433, 5.33], [4.016, 4.548, 5.211], [2.956, 5.472, 7.424], [5.168, 4.098, 7.498], [2.117, 0.875, 7.828], [8.268, 7.23, 16.507], [3.246, 7.139, 5.391], [9.157, 5.873, 8.456], [4.384, 9.978, 15.477], [4.328, 8.233, 23.552], [10.099, 3.722, 13.894], [0.831, 11.047, 23.507], [6.282, 0.666, 19.372], [5.833, 2.352, 18.299], [0.83, 4.427, 22.017], [4.331, 9.679, 22.03], [0.613, 6.577, 16.081], [6.083, 5.842, 21.535], [2.488, 6.26, 19.489], [5.917, 7.55, 17.815], [6.456, 10.07, 17.719], [4.33, 4.426, 22.019], [7.695, 4.088, 16.288], [7.908, 7.147, 19.4], [6.082, 0.592, 21.545], [0.83, 5.793, 23.492], [7.828, 11.047, 23.506], [7.832, 5.794, 23.492], [2.581, 5.841, 21.536], [8.06, 4.55, 19.935], [9.646, 4.741, 17.931], [2.377, 0.58, 19.412], [7.828, 2.989, 23.548], [7.933, 1.814, 19.58], [7.828, 8.234, 23.551], [2.399, 0.297, 13.855], [6.079, 7.089, 23.122], [5.881, 6.39, 19.536], [4.328, 2.987, 23.55], [0.83, 9.681, 22.032], [0.808, 3.364, 18.282], [7.893, 3.397, 18.242], [2.581, 3.312, 21.735], [9.58, 8.566, 21.74], [7.83, 9.68, 22.031], [9.579, 0.593, 21.55], [4.344, 3.7, 18.148], [6.079, 8.566, 21.739], [2.58, 0.593, 21.548], [9.579, 7.088, 23.122], [9.578, 1.846, 23.131], [2.58, 7.089, 23.122], [4.35, 4.67, 16.363], [9.575, 5.969, 19.493], [0.83, 2.989, 23.547], [9.632, 0.608, 19.331], [6.08, 1.842, 23.129], [6.161, 4.893, 18.287], [0.922, 8.399, 17.13], [2.45, 4.861, 18.066], [3.72, 2.116, 14.929], [0.795, 4.697, 19.942], [9.679, 9.491, 17.875], [2.23, 9.853, 17.826], [9.579, 3.314, 21.736], [4.334, 11.045, 23.504], [2.833, 7.346, 17.078], [4.331, 5.793, 23.492], [0.766, 1.857, 19.631], [0.712, 7.159, 18.96], [0.784, 9.923, 20.003], [7.831, 8.583, 17.933], [9.581, 5.841, 21.535], [6.078, 3.314, 21.736], [7.829, 4.428, 22.018], [2.581, 8.567, 21.74], [4.25, 4.757, 19.903], [2.309, 5.524, 16.115], [2.58, 1.844, 23.13], [7.859, 9.823, 19.873], [0.83, 8.233, 23.551], [10.29, 4.997, 12.182], [0.835, 9.242, 15.361], [9.524, 5.133, 15.532], [1.465, 2.681, 14.322], [8.907, 6.176, 13.377], [4.306, 9.081, 17.465], [2.86, 2.312, 18.355], [5.983, 5.786, 14.162], [0.088, 1.444, 10.416], [9.152, 1.634, 12.366], [6.418, 5.939, 16.311], [4.116, 7.362, 19.626], [2.594, 4.756, 14.287], [7.052, 6.88, 12.812], [4.345, 10.35, 19.659], [9.616, 2.182, 17.849], [1.037, 6.685, 11.764], [1.068, 3.789, 16.253], [4.605, 3.991, 14.189], [10.493, 0.894, 13.993]]}, "run_times": ["melt and quench of 2 cells with the learned potential PET-MAD, 64 runs (164 atoms): 2,312 to 5,777 s each on 4 vCPUs (AMD EPYC, Intel Xeon).", "r²SCAN relaxation in VASP, 128 runs (164 atoms): 1,114 to 4,416 s each on 16 vCPUs (AMD EPYC, Intel Xeon).", "HSE06 single point in VASP, 4 runs (164 atoms): 1,417 to 2,151 s each on 16 vCPUs (AMD EPYC)."]}